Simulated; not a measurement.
{"formula": "Ca5InGa2", "space_group": "I4/mcm", "property": "relaxed structure and formation energy", "method": {"name": "r²SCAN", "program": "dft", "known_error": "On alloys and other crystals with few anions or none in our tests, it missed measured formation enthalpies by 0.05 eV per atom and volumes by 1.5% on average. Its competing phases and elements may have used any of our builds. Put on one zero, their energies agreed within 0.13 meV per atom in nine of ten, but about one magnetic run in fifty ended in another state."}, "notes": ["A learned potential took the relaxation's first steps, and DFT finished it. No distortion of lower symmetry was looked for, except any that an order of spins or orbitals brings, so the crystal may be unstable against one.", "The hull is built from a list of measured and predicted phases of these elements, in the same method. Most of those were relaxed by a learned potential and then loosely by DFT, which in a few left the potential's cell as it was.", "The states at the Fermi level are averaged over about 0.1 eV.", "A label such as Ca1 counts that element's sites, in the structure's order.", "The formation energy is relative to fcc Ca, tetragonal In and α-Ga.", "Our list of phases has no other structure of this formula, so none was compared."], "structure": {"cell": {"a": 8.052, "c": 14.996}, "sites": [["Ca", "4c", 0, 0, 0], ["Ca", "16l", 0.1792, 0.6792, 0.1399], ["In", "4a", 0, 0, 0.25], ["Ga", "8h", 0.3919, 0.8919, 0]], "relaxed_in": "r²SCAN", "before_relaxation": {"source": "a calculated one from the Alexandria database", "space_group": "I4/mcm", "cell": {"a": 8.09, "c": 14.956}, "sites": [["Ca", "4c", 0, 0, 0], ["Ca", "16l", 0.1768, 0.6768, 0.1409], ["In", "4a", 0, 0, 0.25], ["Ga", "8h", 0.3893, 0.8893, 0]]}}, "values": {"formation_energy_eV_per_atom": -0.481, "energy_above_hull_meV_per_atom": 0, "cohesive_energy_eV_per_atom": 2.79, "band_gap_eV": 0.0, "states_at_fermi_level_per_eV_per_atom": 0.55, "unenhanced_sommerfeld_coefficient_mJ_per_K2_per_mol_of_atoms": 1.3, "density_g_per_cm3": 3.11, "volume_Å3_per_atom": 30.38, "magnetic_order": "none", "dimensions_of_bonding": 3, "is_polar": false, "nearest_neighbours_Å": {"Ga–Ga": 2.46, "Ca–Ga": 3.18, "Ca–In": 3.39}, "neighbours": {"Ca1": "4 Ga at 3.27 Å, 8 Ca at 3.63 Å and 2 In at 3.75 Å", "Ca2": "3 Ga (2 at 3.18 and 1 at 3.21 Å), 2 In at 3.39 Å and 9 Ca at 3.63 to 4.20 Å", "In": "10 Ca (8 at 3.39 and 2 at 3.75 Å)", "Ga": "1 Ga at 2.46 Å and 8 Ca (4 at 3.18, 2 at 3.21 and 2 at 3.27 Å)"}, "lowest_mixture_of_other_formulas": [{"formula": "Ca8Ga7", "space_group": "P2_13", "share_of_atoms": 0.527, "formation_energy_eV_per_atom": -0.519, "structure_is_by_analogy": true}, {"formula": "Ca8In3", "space_group": "P-1", "share_of_atoms": 0.458, "formation_energy_eV_per_atom": -0.423, "structure_is_from": "the Materials Project"}, {"formula": "Ca28Ga11", "space_group": "Imm2", "share_of_atoms": 0.015, "formation_energy_eV_per_atom": -0.362, "structure_is_from": "the Materials Project"}], "energy_above_that_mixture_meV_per_atom": -8}, "notes_on_the_results": {"notes": ["The relaxed crystal is itself among the listed phases, one from Alexandria.", "The relaxation ended with a net 0.21 μB in its cell of 16 atoms, which counts as only a trace, so the final run had no spin."]}, "run_times": {"relaxation_and_ground_state": ["The learned potential PET-MAD, first guess at the structure, which DFT may not use (16 atoms): 15 s on 4 vCPUs (AMD EPYC).", "r²SCAN single point, 3 runs (16 atoms): from 12 s (75 k-points, light settings) to 27 s (75 k-points, spin-polarised, light settings) on 4 vCPUs (AMD EPYC), summing to 61 s.", "r²SCAN single point (16 atoms, 200 k-points): 7 s on 16 vCPUs (AMD EPYC).", "r²SCAN relaxation, 2 runs (16 atoms, 75 k-points, spin-polarised, 4 steps): 25 to 30 s each on 16 vCPUs (AMD EPYC).", "r²SCAN single point with band energies (16 atoms, 5×5×5 k-mesh, bands at 61 k-points): 15 s on 16 vCPUs (AMD EPYC).", "Together these used 26 vCPU-minutes."]}}